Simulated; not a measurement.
{"formula": "K2CaTiO4", "space_group": "Pmn2_1", "property": "spin–orbit splittings at the band edges", "method": {"name": "r²SCAN with spin–orbit coupling", "program": "dft", "known_error": "In our tests on 11 semiconductors with no atom heavier than tellurium, r²SCAN's split-off energies were typically 5% under the measured ones (in Carrier and Wei, arXiv:cond-mat/0403409), while its gaps are usually too narrow, and its spin splittings have had only one test against measurement (Sakano et al., arXiv:1205.3005)."}, "notes": ["The bands, and so the gap, were made self-consistent with spin–orbit coupling, with no atom moved.", "Coordinates of k are in the reciprocal axes of the conventional cell.", "The remaining notes are on the crystal's structure and ground state.", "In a wide-gap oxide of Ti, V, Nb, Ta, Mo or W, the gap in r²SCAN is typically 0 to 15% below the measured edge of absorption, by our tests."], "values": {"r²SCAN_gap_without_the_coupling_eV": 4.05, "r²SCAN_gap_with_the_coupling_eV": 4.05, "valence_top_at": "near k = (0.08, 0.5, 0)", "conduction_bottom_at": "Γ", "valence_spin_splitting_meV": 1, "valence_spin_splitting_coefficient_α_eV_Å": "under 0.05", "conduction_spin_splitting_meV": 0, "conduction_spin_splitting_coefficient_α_eV_Å": "under 0.05"}, "structure": {"cell": {"a": 7.037, "b": 7.106, "c": 5.913}, "sites": [["K", "4b", 0.243, 0.1643, 0], ["Ca", "2a", 0, 0.3664, 0.4852], ["Ti", "2a", 0, 0.6622, 0.9792], ["O", "2a", 0, 0.4325, 0.1158], ["O", "2a", 0, 0.6296, 0.6766], ["O", "4b", 0.2203, 0.7916, 0.0472]], "relaxed_in": "r²SCAN", "starting_structure": "a calculated one from the Alexandria database"}, "ground_state": {"method": "r²SCAN", "program": "dft", "energy_above_hull_meV_per_atom": 83, "magnetic_order": "none"}, "notes_on_the_results": {"notes": ["Without the coupling, neither edge is a threefold level that lies clear of the other bands, so no split-off energy is given.", "Spins at the valence edge: the band's two branches lie within 1 meV of each other. Near the zone-boundary point k = (0, 0.5, 0) they have no splitting that is linear in k, or one with a coefficient under 0.05 eV Å. The fit gives about 0.019, which is too small to be resolved here.", "Spins at the conduction edge: the band's two branches lie within 1 meV of each other. Near Γ they have no splitting that is linear in k, or one with a coefficient under 0.05 eV Å."]}, "run_times": {"this_property": ["r²SCAN+SOC single point with band energies (16 atoms, 36 k-points, with a search for the band edges over many further k-points): 2.4 min on 16 vCPUs (Intel Xeon)."]}}